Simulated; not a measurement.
{"material": "amorphous Si₀.₈Sc₀.₂O₁.₆₃N₀.₁₈ on monolayer WS₂", "family": "amorphous insulators on monolayer channels", "design": {"channel": "WS2", "host": "Si", "guest": "Sc", "share": 0.2, "nitrogen": 0.1}, "what": "one cell of amorphous Si₀.₈Sc₀.₂O₁.₆₃N₀.₁₈", "formula": "Sc8N8O66Si33", "method": "Quenched from the melt with the learned potential PET-MAD, which also gave the vibrations, and relaxed with its cell in r²SCAN (our DFT code). The gap with vibrations is from one snapshot, so its difference from the gap at rest is noisy. A gap is at Γ. It passes over one filled level for every 20 anions, and up to as many empty ones that are spread over fewer than ten atoms. The optical permittivity is from r²SCAN in VASP.", "check_against_measurements": {"summary": "This method failed its check, against 20 barriers for holes by photoemission on MoS₂ and WS₂ of one or more layers. A change of insulator was 1.31 eV off (root mean square), where 0.5 was allowed and predicting no change gives 1.28. The values were 1.0 eV off, and the worst, one each of TiO₂ and ZnO, 2.5 eV. Three changes of channel on silica were 0.95 eV off, against 0.57. Six conduction edges by internal photoemission were from 0.4 eV too low to 1.4 eV too high. These figures are from before hydrogen was tethered to the anions in the melt. The channel's gap, which the barrier for electrons subtracts, is unchecked, as are the density, the permittivity and the bonds.", "properties": {}}, "caveats": ["By our own rule, a cell is partly crystallised if its cations' strongest Bragg peak is over half a perfect crystal's. Glassy ones have 0.15 to 0.4 of it, and some lie between.", "The hybrid's gaps of these glasses can miss those of real films by about 2 eV either way. Silica's is 9.9 eV against a measured 8.9 (Afanas'ev and Stesmans, 2000)."], "quench_ps": 13.8, "partly_crystallised": false, "density_g_cm3": 2.514, "optical_permittivity_zz": 2.521, "gap_ev": {"r2scan": 4.735, "hse06": 6.037, "dielectric_dependent_pbe0": 8.37, "dielectric_dependent_pbe0_with_vibrations": 7.982}, "cations": {"Sc": {"anions_around": 5.875, "median_bond_angstrom": 2.133}, "Si": {"anions_around": 4.061, "median_bond_angstrom": 1.638}}, "largest_force_left_ev_angstrom": 0.04, "structure_from_learned_potential": {"lattice_angstrom": [[11.784, 0.0, 0.0], [0.0, 11.784, 0.0], [0.0, 0.0, 11.784]], "sites_fractional": [["Si", 0.6674, 0.2325, 0.3709], ["Si", 0.8567, 0.8907, 0.2505], ["Si", 0.842, 0.2335, 0.9345], ["Sc", 0.7534, 0.4883, 0.4619], ["Si", 0.2035, 0.0844, 0.4549], ["O", 0.6101, 0.504, 0.3581], ["O", 0.9298, 0.9923, 0.3152], ["O", 0.5244, 0.838, 0.3745], ["Si", 0.803, 0.652, 0.2623], ["O", 0.4149, 0.0088, 0.062], ["O", 0.896, 0.7598, 0.2607], ["O", 0.4046, 0.476, 0.3346], ["Si", 0.3245, 0.734, 0.9433], ["O", 0.3934, 0.0082, 0.7857], ["O", 0.4322, 0.5196, 0.0688], ["O", 0.1862, 0.3467, 0.2664], ["O", 0.1954, 0.8109, 0.1746], ["O", 0.0242, 0.861, 0.0295], ["O", 0.2176, 0.8152, 0.9479], ["Sc", 0.4715, 0.9651, 0.4743], ["O", 0.9712, 0.6983, 0.7245], ["Si", 0.6846, 0.6447, 0.6527], ["Sc", 0.4943, 0.6319, 0.4075], ["Si", 0.5864, 0.7908, 0.2619], ["O", 0.8328, 0.9145, 0.1183], ["O", 0.1249, 0.5352, 0.6938], ["Si", 0.7976, 0.4579, 0.8137], ["N", 0.2155, 0.2323, 0.7609], ["O", 0.0665, 0.2037, 0.14], ["Si", 0.7558, 0.6393, 0.0027], ["O", 0.1274, 0.8275, 0.3692], ["Si", 0.4041, 0.6314, 0.1467], ["Si", 0.8561, 0.0492, 0.6476], ["O", 0.2909, 0.3975, 0.6128], ["O", 0.6292, 0.6884, 0.966], ["O", 0.4991, 0.3637, 0.4906], ["N", 0.7554, 0.0865, 0.745], ["Si", 0.5182, 0.4031, 0.3577], ["O", 0.7272, 0.5255, 0.7117], ["Si", 0.1568, 0.8728, 0.0597], ["O", 0.5379, 0.0106, 0.6334], ["Si", 0.8911, 0.8626, 0.0046], ["O", 0.9551, 0.1414, 0.6587], ["Si", 0.5406, 0.6707, 0.8609], ["Si", 0.2886, 0.2643, 0.6433], ["N", 0.119, 0.998, 0.5346], ["O", 0.1847, 0.7843, 0.5797], ["O", 0.9029, 0.9205, 0.6792], ["N", 0.7698, 0.3128, 0.8303], ["Si", 0.1717, 0.2163, 0.2323], ["Si", 0.2046, 0.7313, 0.2917], ["O", 0.6893, 0.7144, 0.3114], ["O", 0.2817, 0.6169, 0.2007], ["O", 0.4932, 0.5414, 0.8579], ["O", 0.2896, 0.6025, 0.9221], ["O", 0.7693, 0.5245, 0.93], ["Si", 0.9069, 0.7885, 0.6424], ["O", 0.3021, 0.1726, 0.9594], ["O", 0.2874, 0.1645, 0.1769], ["O", 0.6448, 0.2772, 0.6404], ["O", 0.7513, 0.132, 0.9629], ["O", 0.6225, 0.6109, 0.5379], ["O", 0.5813, 0.1604, 0.4612], ["N", 0.8576, 0.558, 0.3501], ["O", 0.5993, 0.862, 0.1504], ["Si", 0.1023, 0.862, 0.498], ["O", 0.5714, 0.2945, 0.2894], ["O", 0.5027, 0.6735, 0.2338], ["Si", 0.8124, 0.0351, 0.38], ["Si", 0.6844, 0.2159, 0.7571], ["Si", 0.3035, 0.0855, 0.0652], ["N", 0.4228, 0.2058, 0.637], ["O", 0.9302, 0.4794, 0.7849], ["O", 0.1907, 0.0048, 0.0583], ["O", 0.146, 0.1365, 0.3423], ["O", 0.7448, 0.9223, 0.3312], ["O", 0.8986, 0.3171, 0.0325], ["Sc", 0.2293, 0.4949, 0.3195], ["Si", 0.2211, 0.5145, 0.5969], ["Si", 0.7402, 0.0203, 0.8768], ["Si", 0.2445, 0.2774, 0.8937], ["O", 0.8514, 0.9425, 0.9014], ["O", 0.2089, 0.1935, 0.549], ["O", 0.7402, 0.3258, 0.4358], ["O", 0.9766, 0.7921, 0.5198], ["O", 0.8482, 0.7355, 0.9729], ["N", 0.4385, 0.7732, 0.8656], ["O", 0.7796, 0.7403, 0.6253], ["O", 0.7674, 0.6116, 0.135], ["O", 0.9291, 0.5433, 0.5691], ["O", 0.3215, 0.613, 0.6011], ["O", 0.7525, 0.1411, 0.3166], ["Si", 0.5354, 0.2521, 0.5588], ["Sc", 0.11, 0.1096, 0.6783], ["Sc", 0.5157, 0.8929, 0.0117], ["Si", 0.0259, 0.2545, 0.0198], ["O", 0.4083, 0.8222, 0.5778], ["O", 0.1315, 0.3213, 0.9627], ["O", 0.1542, 0.5152, 0.4771], ["O", 0.395, 0.7441, 0.0655], ["N", 0.3154, 0.7068, 0.3934], ["O", 0.5625, 0.1692, 0.809], ["O", 0.5991, 0.7099, 0.7406], ["Si", 0.3852, 0.503, 0.9379], ["Sc", 0.9982, 0.6181, 0.4245], ["O", 0.9701, 0.1723, 0.9175], ["O", 0.625, 0.9464, 0.8887], ["Sc", 0.4796, 0.8732, 0.7273], ["Si", 0.9897, 0.5619, 0.6916], ["Si", 0.4734, 0.1005, 0.7261], ["Si", 0.305, 0.7356, 0.5335], ["O", 0.3366, 0.3829, 0.9011], ["O", 0.1094, 0.6264, 0.2971], ["O", 0.3306, 0.0351, 0.4364], ["O", 0.8117, 0.0454, 0.5157]]}, "structure_after_r2scan": {"lattice_angstrom": [[11.75, -0.202, -0.436], [-0.202, 11.567, -0.279], [-0.436, -0.279, 11.954]], "sites_fractional": [["Si", 0.6512, 0.2259, 0.38], ["Si", 0.8578, 0.8926, 0.2474], ["Si", 0.8512, 0.2376, 0.9311], ["Sc", 0.7622, 0.492, 0.4638], ["Si", 0.2, 0.0822, 0.4492], ["O", 0.6123, 0.5, 0.36], ["O", 0.9162, 0.9949, 0.3359], ["O", 0.5391, 0.8539, 0.3795], ["Si", 0.7954, 0.6458, 0.2628], ["O", 0.4372, 0.0204, 0.0639], ["O", 0.8871, 0.7591, 0.2532], ["O", 0.4067, 0.4814, 0.3357], ["Si", 0.3209, 0.7287, 0.9371], ["O", 0.3912, 0.016, 0.7832], ["O", 0.4342, 0.5265, 0.0683], ["O", 0.1945, 0.3387, 0.2729], ["O", 0.1833, 0.8062, 0.1784], ["O", 0.0276, 0.8736, 0.0209], ["O", 0.2085, 0.7997, 0.948], ["Sc", 0.4709, 0.9686, 0.4825], ["O", 0.9855, 0.7098, 0.7272], ["Si", 0.6851, 0.6495, 0.6595], ["Sc", 0.5073, 0.6392, 0.3994], ["Si", 0.6057, 0.8083, 0.2727], ["O", 0.8488, 0.931, 0.1208], ["O", 0.126, 0.5402, 0.6901], ["Si", 0.8048, 0.4643, 0.8129], ["N", 0.2141, 0.2259, 0.7557], ["O", 0.0841, 0.191, 0.1257], ["Si", 0.7514, 0.639, 0.0071], ["O", 0.1055, 0.7995, 0.3698], ["Si", 0.4007, 0.6394, 0.1461], ["Si", 0.8477, 0.05, 0.6479], ["O", 0.2867, 0.4019, 0.6226], ["O", 0.6302, 0.6941, 0.9614], ["O", 0.4939, 0.3649, 0.4909], ["N", 0.7539, 0.0841, 0.7452], ["Si", 0.5136, 0.4011, 0.3614], ["O", 0.7284, 0.529, 0.7132], ["Si", 0.1603, 0.8649, 0.0596], ["O", 0.5353, 0.0191, 0.6422], ["Si", 0.8927, 0.8684, 0.0074], ["O", 0.9402, 0.1535, 0.6417], ["Si", 0.5354, 0.6706, 0.8557], ["Si", 0.2837, 0.266, 0.6449], ["N", 0.1095, 0.9989, 0.5186], ["O", 0.1903, 0.7917, 0.5745], ["O", 0.9204, 0.9342, 0.683], ["N", 0.7811, 0.3165, 0.8282], ["Si", 0.1858, 0.2071, 0.228], ["Si", 0.1983, 0.7207, 0.286], ["O", 0.6884, 0.7062, 0.3209], ["O", 0.28, 0.6158, 0.1956], ["O", 0.4905, 0.5372, 0.8564], ["O", 0.2888, 0.5919, 0.9133], ["O", 0.7735, 0.5263, 0.9296], ["Si", 0.9141, 0.7956, 0.6479], ["O", 0.2982, 0.162, 0.9594], ["O", 0.3064, 0.1691, 0.18], ["O", 0.6429, 0.2774, 0.6419], ["O", 0.7579, 0.1365, 0.9598], ["O", 0.6288, 0.617, 0.5373], ["O", 0.565, 0.1559, 0.4653], ["N", 0.8581, 0.5546, 0.3467], ["O", 0.6069, 0.8534, 0.1491], ["Si", 0.0963, 0.8567, 0.4941], ["O", 0.5553, 0.2848, 0.2956], ["O", 0.4996, 0.6879, 0.2382], ["Si", 0.7937, 0.0245, 0.3876], ["Si", 0.6867, 0.2178, 0.7556], ["Si", 0.3202, 0.0861, 0.0682], ["N", 0.4179, 0.2123, 0.6393], ["O", 0.9353, 0.4929, 0.7845], ["O", 0.2147, 0.9927, 0.0681], ["O", 0.1539, 0.1229, 0.3275], ["O", 0.735, 0.9093, 0.3127], ["O", 0.9202, 0.3215, 0.0309], ["Sc", 0.2327, 0.4955, 0.3216], ["Si", 0.219, 0.518, 0.5982], ["Si", 0.7368, 0.0204, 0.8727], ["Si", 0.2483, 0.2679, 0.8917], ["O", 0.8399, 0.9341, 0.9012], ["O", 0.2006, 0.1976, 0.5416], ["O", 0.7331, 0.3226, 0.4453], ["O", 0.9714, 0.7909, 0.5247], ["O", 0.8504, 0.7347, 0.9931], ["N", 0.4321, 0.7712, 0.863], ["O", 0.7818, 0.7516, 0.6474], ["O", 0.7486, 0.6053, 0.135], ["O", 0.9252, 0.5498, 0.5672], ["O", 0.32, 0.6197, 0.6038], ["O", 0.7284, 0.1276, 0.3286], ["Si", 0.5262, 0.2547, 0.5611], ["Sc", 0.0954, 0.1105, 0.6605], ["Sc", 0.5222, 0.8926, 0.0142], ["Si", 0.0404, 0.2521, 0.0137], ["O", 0.4173, 0.8241, 0.5777], ["O", 0.1435, 0.3203, 0.9599], ["O", 0.1518, 0.5135, 0.4748], ["O", 0.3913, 0.749, 0.063], ["N", 0.3101, 0.7057, 0.3927], ["O", 0.5685, 0.1799, 0.812], ["O", 0.5936, 0.7071, 0.7412], ["Si", 0.3891, 0.4993, 0.9366], ["Sc", 0.0074, 0.6172, 0.4181], ["O", 0.9722, 0.1696, 0.9095], ["O", 0.6168, 0.9474, 0.8791], ["Sc", 0.4828, 0.8823, 0.7372], ["Si", 0.9923, 0.5698, 0.6907], ["Si", 0.4698, 0.1098, 0.7282], ["Si", 0.3072, 0.7374, 0.5316], ["O", 0.3486, 0.3701, 0.902], ["O", 0.1053, 0.6072, 0.2842], ["O", 0.3255, 0.0314, 0.4444], ["O", 0.7856, 0.0206, 0.5203]]}, "run_times": ["r²SCAN and HSE06 on the channel in our DFT code, 2 runs (3 to 12 atoms): 22 to 28 s each on 16 vCPUs (AMD EPYC, Intel Xeon).", "melt, quench and vibrations of the glass with PET-MAD, 6 runs (115 atoms): 2,435 to 3,350 s each on 4 vCPUs (AMD EPYC).", "r²SCAN relaxation of the glass in our DFT code, 6 runs (115 atoms): 192 to 335 s each on 16 vCPUs (AMD EPYC, Intel Xeon).", "levels of the glass in our DFT code, once with HSE06 and twice with dielectric-dependent PBE0, 6 runs (115 atoms): 290 to 438 s each on 16 vCPUs (AMD EPYC, Intel Xeon).", "melt and quench of the film with PET-MAD, 16 runs (138 atoms): 1,640 to 3,839 s each on 4 vCPUs (AMD EPYC).", "relaxation of the sheet on the film with PET-MAD and D3, 16 runs (174 atoms): 450 to 1,031 s each on 4 vCPUs (AMD EPYC).", "r²SCAN+rVV10 relaxation of the stack in our DFT code, 16 runs (174 atoms): 57 to 226 s each on 16 vCPUs (AMD EPYC, Intel Xeon)."]}